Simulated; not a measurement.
{"formula": "SrMg(SO4)2", "space_group": "R-3", "property": "pair of antisites", "of": {"defect": "Mg and Sr on each other's sites", "charge": 0}, "method": {"name": "r²SCAN supercell, relaxed in a fixed cell", "program": "dft", "known_error": "It wasn't checked against measurement; in our tests larger cells changed it by up to 0.52 eV, and may change it by more where the two atoms aren't neighbours or leave their sites."}, "notes": ["Two nearby atoms of unlike elements, from among Mg and Sr, were exchanged in a supercell of 84 atoms that repeats every 10.2 Å, and all atoms were relaxed in the fixed cell.", "Only the neutral defect was calculated, though in a crystal with a gap a charged one may cost less.", "The remaining notes are on the crystal's structure and ground state.", "The gap in r²SCAN is typically 20 to 30% too narrow, by our tests."], "structure": {"cell": {"a": 4.794, "c": 21.244}, "sites": [["Sr", "3a", 0, 0, 0], ["Mg", "3b", 0, 0, 0.5], ["S", "6c", 0, 0, 0.2467], ["O", "6c", 0, 0, 0.3166], ["O", "18f", 0.0113, 0.2988, 0.2255]], "relaxed_in": "r²SCAN", "starting_structure": "a calculated one from the Alexandria database"}, "values": {"energy_to_exchange_two_nearby_atoms_eV": 2.17}, "ground_state": {"method": "r²SCAN", "program": "dft", "energy_above_hull_meV_per_atom": 20, "magnetic_order": "none"}, "notes_on_the_results": {"notes": ["The pair is Mg–Sr (4.49 Å), whose exchange takes 2.17 eV.", "The mean distance to the atoms that were nearest to each site goes from 2.08 to 2.63 Å with Sr on Mg's site (6 O, which end at 2.42 to 3.01 Å) and from 2.83 to 2.94 Å with Mg on Sr's site (12 O, which end at 1.94 to 4.26 Å). Those atoms are each site's nearest before the swap, and needn't be so afterwards. The distances that shorten by 0.4 Å or more, to under 3.6 Å, are 2 Mg–O from 2.83 to 1.98 Å, 2 Mg–O from 2.88 to 2.07 Å, 2 O–Sr from 3.39 to 2.79 Å, 1 O–Sr from 3.83 to 2.86 Å, 1 O–Sr from 4.22 to 3.01 Å, 1 Mg–S from 3.32 to 2.92 Å and 15 more, which may include new bonds. In all, 1 Mg, 1 Sr, 1 S and 2 O move by 0.7 to 1.8 Å.", "The crystal's gap in r²SCAN is 7.07 eV, and the swap leaves no level deep in it, and no free electrons or holes. Its filled levels lie up to about 0.2 eV above the valence band.", "A learned potential (PET-OMat) gave DFT its first guess. It also pushed the atoms around this pair to look for other minima, and the lowest that it reached in that way led DFT to a higher form. Also relaxed: the same pair from a pushed guess, 0.53 eV higher."]}, "run_times": {"this_property": ["The learned potential PET-OMat, relaxations of a supercell with an antisite pair (84 atoms, 1 defect position): 2.2 min on 16 vCPUs (Intel Xeon).", "r²SCAN relaxation in a fixed cell, 3 runs (84 atoms, 9 k-points): from 22 s (6 steps) to 1.7 min (9 steps) on 16 vCPUs, summing to 2.4 min.", "r²SCAN single point, 5 runs (84 atoms): from 25 s to 73 s (both of those: 9 k-points, spin-polarised) on 16 vCPUs, summing to 3.2 min.", "r²SCAN single point, 2 runs (12 atoms): 7 s (63 k-points) and 10 s (189 k-points) on 4 vCPUs (Intel Xeon).", "Together these used 2.1 vCPU-hours.", "Its runs, timed or not, include those on the perfect crystal."]}}